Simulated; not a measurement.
{"material": "amorphous SiO₂/largely crystalline HfO₂ with an oxide layer of 50% Li and 50% Sr", "family": "dipole layers between amorphous silica and largely crystalline hafnia", "design": {"dopant": "Sr", "codopant": "Li", "share": 50}, "added_cations_1e14_per_cm2": {"Li": 3.63, "Sr": 3.63}, "method": "Learned potentials made this structure. NEP89 quenched the two films, and PET-MAD relaxed them, and then, with every mass set to 25 u, melted the middle of the stack at 5000 K, held it at 3200 K for 4.5 ps, cooled it to 1400 K in 9 ps and then to 100 K, and relaxed it. r²SCAN at 500 eV (PAW, Γ point, dipole correction) then relaxed it for up to 12 steps, towards 0.12 eV/Å. Atoms tagged 0 stayed where the potentials put them, and those tagged 2 moved as one body. The undoped stacks' and crystalline oxides' values were calculated beforehand in the DFT code, with the same PAW files. A threshold shift is the vacuum step of a blank, which is the same stack with a layer of HfO₂, less this stack's.", "check_against_measurements": "This method missed its check: for six elements, differences between mean shifts were 0.32 V off, where 0.25 was allowed and predicting no change gives 0.44. That supports a large change's direction, and not its size. The other quantities are unchecked. No measured shift was compared for Li. Measured with Sr alone, in other stacks: the most negative of five caps of unknown dose (Kirsch et al., Applied Physics Letters, 2008), whose shifts were 0.25 to 0.6 V in size (Sivasubramani et al., VLSI Symposium 2007).", "limits": "There is no silicon channel, gate metal or fixed charge, and the layer was put at the interface by hand. The potentials have no explicit long-range electrostatics. PET-MAD's energies favour large dipoles more than r²SCAN's do, so it probably exaggerates differences between layers. The slab's free faces can set its gap. The melt's height is fixed by an assumed volume for each oxide, which the added thickness mostly repeats.", "note": "This is one small glass. Its step scatters from glass to glass by 0.6 to 1.2 V, depending on the layer, so only the mean of many is a prediction. A state's shares are as the DFT code divides it among the atoms, and another division would give other shares.", "zero_of_the_shifts": "The blank only adds HfO₂ to HfO₂, which should shift nothing, yet its vacuum step lies 0.26 ± 0.05 V from that of the stack with no layer, for an unknown cause. So the zero of these shifts is unsure by about that much, and those from the blank were mostly more negative than the measured ones.", "threshold_shift_of_all_cells_V": {"mean": -0.884, "standard_error": 0.082, "cells": 128, "mean_from_the_stack_with_no_layer": -0.619}, "r2SCAN": {"vacuum_step_hafnia_less_silica_eV": -1.017, "slab_gap_eV": 3.965, "highest_filled_state_shares": {"O": 0.93, "Si": 0.0, "Hf": 0.04, "Li": 0.01, "Sr": 0.01}, "lowest_empty_state_shares": {"O": 0.39, "Si": 0.0, "Hf": 0.61, "Li": 0.0, "Sr": 0.0}, "threshold_shift_V": -0.678, "largest_force_left_eV_per_angstrom": 0.063, "dopants": {"Li": {"effective_coordination_number": 3.59, "oxygen_bond_angstrom": 1.953, "share_of_its_oxygens_on_Si": 0.36, "share_of_its_oxygens_on_Hf": 0.86}, "Sr": {"effective_coordination_number": 4.84, "oxygen_bond_angstrom": 2.462, "share_of_its_oxygens_on_Si": 0.56, "share_of_its_oxygens_on_Hf": 0.67}}, "Si_O_Si_bridges": 41, "oxygens_on_one_Si": 13, "O_O_bonds": 0}, "structure_from_the_learned_potentials": {"cell_angstrom": [10.5, 10.5, 28.0], "elements": "O O O O O Si Si O O O O O O O Si O O Si O O O Si Si Si Si O O Si O O O Si O Si O O O O O O O Si O O O Si O Si O O Si Si O O Si O Si O O Si Si O O O Si O Si O O Si O Si O O O O Hf Hf O Hf Hf O O O O O O O O Hf O O Hf Hf O Hf O Hf Hf O O O Hf O Hf Hf O Hf O Hf O O O O Hf O Hf Hf O Hf O Hf O Hf O O O O O O O O O O O O O O O Hf Hf Hf O O Li Sr Li O O Li O O Li Sr O Sr Sr O", "tags": "00010000110000011110000101110100111110010010011010111110110100111001111021121221221111122221212221111121122211212212122211121112221211222121211211111111111111", "positions_angstrom": [[8.595, 2.858, 5.176], [7.49, 2.323, 7.486], [4.572, 2.184, 7.77], [4.252, 5.44, 12.471], [8.938, 7.068, 8.427], [7.246, 3.088, 6.077], [4.482, 1.883, 6.181], [7.182, 4.684, 6.36], [7.762, 3.029, 11.714], [4.631, 0.58, 14.358], [0.291, 10.341, 7.84], [3.583, 8.041, 5.724], [9.866, 8.601, 6.134], [5.073, 6.066, 6.288], [10.054, 2.414, 5.778], [0.774, 1.527, 11.094], [1.718, 5.542, 11.954], [4.799, 1.508, 9.23], [3.228, 1.061, 9.861], [5.875, 2.416, 5.497], [7.478, 7.368, 6.326], [3.532, 6.531, 6.328], [8.811, 2.454, 8.408], [3.047, 0.38, 14.096], [6.568, 6.095, 6.863], [8.766, 3.732, 9.328], [5.169, 10.432, 9.07], [2.302, 1.684, 11.296], [2.935, 6.519, 7.849], [3.423, 5.107, 9.96], [10.207, 0.818, 5.44], [3.209, 9.513, 6.312], [2.887, 3.171, 11.54], [9.922, 8.508, 11.557], [2.679, 9.328, 14.196], [2.879, 0.725, 12.478], [8.938, 1.136, 9.334], [2.65, 5.409, 5.514], [6.499, 6.269, 8.484], [5.662, 2.218, 10.374], [4.184, 0.282, 5.936], [2.167, 3.931, 6.055], [0.906, 5.536, 9.492], [8.343, 9.506, 7.953], [10.048, 2.59, 7.388], [7.678, 6.812, 9.496], [5.37, 3.151, 12.874], [9.527, 10.202, 8.85], [9.89, 4.467, 11.561], [0.786, 3.398, 5.352], [3.118, 4.777, 11.557], [0.448, 1.212, 15.349], [9.947, 9.443, 10.217], [3.43, 8.878, 10.571], [0.398, 5.651, 11.034], [2.064, 4.099, 7.69], [3.669, 9.816, 9.354], [10.496, 10.282, 14.75], [1.741, 9.798, 5.716], [8.465, 4.206, 10.823], [8.673, 8.107, 7.158], [3.147, 9.31, 7.914], [9.965, 6.954, 11.117], [6.995, 10.368, 15.171], [6.038, 10.422, 13.87], [3.262, 2.797, 5.651], [2.335, 5.307, 8.76], [7.215, 8.062, 10.31], [6.664, 0.874, 12.623], [6.273, 2.306, 11.926], [8.73, 8.97, 12.554], [0.245, 10.005, 6.25], [4.016, 2.882, 22.757], [5.228, 2.922, 19.182], [5.044, 6.19, 15.308], [1.575, 2.881, 22.818], [6.494, 9.589, 17.062], [2.724, 4.631, 22.392], [9.224, 8.13, 20.803], [0.672, 8.356, 14.51], [0.136, 6.38, 21.293], [9.265, 9.886, 22.754], [5.188, 6.406, 19.109], [10.405, 2.894, 19.225], [1.94, 7.062, 15.105], [4.789, 8.264, 17.045], [2.107, 1.309, 15.057], [9.264, 2.885, 22.756], [6.823, 2.883, 22.811], [2.723, 1.13, 22.391], [6.504, 1.133, 20.993], [10.415, 8.362, 16.969], [7.97, 4.632, 22.385], [3.748, 4.599, 18.767], [1.575, 9.879, 22.816], [0.138, 2.882, 21.288], [9.227, 1.139, 20.8], [9.421, 1.159, 18.62], [3.98, 1.121, 18.648], [10.394, 9.913, 19.216], [10.22, 4.327, 16.985], [7.138, 5.977, 13.413], [2.724, 8.129, 22.394], [7.29, 7.893, 18.197], [9.125, 4.484, 18.584], [5.386, 6.383, 21.283], [6.5, 4.633, 20.994], [7.971, 8.132, 22.386], [2.764, 9.968, 18.336], [5.634, 4.854, 14.023], [3.976, 1.133, 20.806], [5.963, 8.901, 13.292], [6.824, 6.383, 22.809], [4.017, 9.885, 22.763], [9.213, 8.291, 18.544], [3.975, 8.137, 20.806], [3.756, 8.232, 18.738], [7.973, 1.133, 22.383], [1.252, 1.132, 21.002], [0.139, 9.88, 21.287], [9.959, 6.375, 19.033], [6.311, 3.073, 17.227], [2.793, 2.841, 18.334], [5.386, 2.882, 21.285], [0.239, 1.222, 16.995], [8.142, 10.254, 17.96], [5.429, 1.157, 17.205], [1.25, 4.633, 21.006], [1.577, 6.38, 22.824], [4.02, 6.383, 22.76], [7.072, 7.865, 15.834], [6.825, 9.883, 22.811], [7.457, 5.048, 17.588], [2.735, 6.395, 18.578], [9.221, 4.639, 20.801], [3.973, 4.637, 20.804], [9.265, 6.382, 22.765], [6.694, 3.651, 15.312], [1.252, 8.127, 21.005], [7.734, 7.8, 13.988], [5.386, 9.884, 21.288], [6.047, 6.478, 17.146], [5.218, 9.844, 19.148], [6.502, 8.134, 20.995], [1.027, 2.901, 17.671], [1.019, 6.263, 17.016], [2.467, 9.244, 12.153], [10.151, 2.337, 14.533], [7.656, 5.563, 10.601], [3.705, 7.644, 15.128], [9.57, 7.086, 14.432], [8.025, 2.603, 18.196], [1.017, 9.868, 17.625], [9.453, 0.968, 12.556], [0.761, 8.704, 12.441], [5.26, 7.494, 11.395], [9.112, 4.475, 14.798], [4.905, 4.564, 17.195]]}, "structure_after_r2SCAN": {"cell_angstrom": [10.5, 10.5, 28.0], "elements": "O O O O O Si Si O O O O O O O Si O O Si O O O Si Si Si Si O O Si O O O Si O Si O O O O O O O Si O O O Si O Si O O Si Si O O Si O Si O O Si Si O O O Si O Si O O Si O Si O O O O Hf Hf O Hf Hf O O O O O O O O Hf O O Hf Hf O Hf O Hf Hf O O O Hf O Hf Hf O Hf O Hf O O O O Hf O Hf Hf O Hf O Hf O Hf O O O O O O O O O O O O O O O Hf Hf Hf O O Li Sr Li O O Li O O Li Sr O Sr Sr O", "tags": "00010000110000011110000101110100111110010010011010111110110100111001111021121221221111122221212221111121122211212212122211121112221211222121211211111111111111", "positions_angstrom": [[8.595, 2.858, 5.176], [7.49, 2.323, 7.486], [4.572, 2.184, 7.77], [4.378, 5.466, 12.397], [8.938, 7.068, 8.427], [7.246, 3.088, 6.077], [4.482, 1.883, 6.181], [7.182, 4.684, 6.36], [7.826, 3.085, 11.658], [4.845, 0.673, 14.27], [0.291, 10.341, 7.84], [3.583, 8.041, 5.724], [9.866, 8.601, 6.134], [5.073, 6.066, 6.288], [10.054, 2.414, 5.778], [0.866, 1.542, 11.064], [1.807, 5.539, 11.951], [4.844, 1.512, 9.208], [3.27, 1.077, 9.814], [5.875, 2.416, 5.497], [7.478, 7.368, 6.326], [3.532, 6.531, 6.328], [8.811, 2.454, 8.408], [3.268, 0.506, 13.997], [6.568, 6.095, 6.863], [8.82, 3.75, 9.304], [5.203, 10.434, 9.051], [2.392, 1.712, 11.252], [2.935, 6.519, 7.849], [3.452, 5.105, 9.925], [10.207, 0.818, 5.44], [3.209, 9.513, 6.312], [2.984, 3.189, 11.518], [10.076, 8.588, 11.534], [2.862, 9.476, 14.196], [3.075, 0.749, 12.371], [8.935, 1.136, 9.336], [2.65, 5.409, 5.514], [6.499, 6.269, 8.484], [5.708, 2.274, 10.31], [4.184, 0.282, 5.936], [2.167, 3.931, 6.055], [0.924, 5.571, 9.497], [8.343, 9.506, 7.953], [10.048, 2.59, 7.388], [7.675, 6.84, 9.481], [5.472, 3.185, 12.839], [9.527, 10.202, 8.85], [9.955, 4.51, 11.55], [0.786, 3.398, 5.352], [3.211, 4.791, 11.529], [0.725, 1.425, 15.133], [10.042, 9.432, 10.152], [3.456, 8.9, 10.548], [0.478, 5.694, 11.053], [2.064, 4.099, 7.69], [3.691, 9.841, 9.334], [10.744, 10.498, 14.564], [1.741, 9.798, 5.716], [8.541, 4.255, 10.79], [8.673, 8.107, 7.158], [3.147, 9.31, 7.914], [10.079, 7.01, 11.176], [7.276, 10.582, 14.964], [6.228, 10.505, 13.745], [3.262, 2.797, 5.651], [2.335, 5.307, 8.76], [7.212, 8.09, 10.293], [6.759, 0.897, 12.436], [6.345, 2.358, 11.845], [8.84, 9.093, 12.452], [0.245, 10.005, 6.25], [4.488, 3.127, 22.502], [5.675, 3.18, 18.936], [5.422, 6.418, 15.078], [2.047, 3.127, 22.563], [6.908, 9.822, 16.874], [3.196, 4.876, 22.137], [9.696, 8.376, 20.548], [0.873, 8.492, 14.491], [0.608, 6.625, 21.038], [9.737, 10.131, 22.498], [5.649, 6.622, 18.868], [10.857, 3.13, 18.973], [2.187, 7.125, 14.799], [5.217, 8.487, 16.828], [2.375, 1.548, 14.866], [9.736, 3.13, 22.501], [7.295, 3.128, 22.556], [3.195, 1.376, 22.136], [6.976, 1.378, 20.737], [10.885, 8.55, 16.671], [8.442, 4.878, 22.13], [4.204, 4.833, 18.527], [2.046, 10.124, 22.561], [0.609, 3.128, 21.032], [9.699, 1.384, 20.545], [9.841, 1.388, 18.395], [4.412, 1.368, 18.409], [10.851, 10.132, 18.951], [10.626, 4.52, 16.738], [7.392, 5.981, 13.213], [3.195, 8.375, 22.138], [7.745, 8.111, 17.996], [9.558, 4.701, 18.335], [5.857, 6.628, 21.028], [6.972, 4.878, 20.739], [8.443, 8.377, 22.13], [3.211, 10.22, 18.102], [5.879, 4.932, 13.897], [4.448, 1.378, 20.551], [6.102, 8.962, 13.247], [7.296, 6.629, 22.554], [4.489, 10.13, 22.508], [9.665, 8.515, 18.293], [4.447, 8.382, 20.551], [4.188, 8.482, 18.504], [8.445, 1.378, 22.128], [1.724, 1.377, 20.747], [0.611, 10.126, 21.032], [10.413, 6.609, 18.76], [6.748, 3.297, 17.018], [3.239, 3.086, 18.086], [5.858, 3.128, 21.029], [0.612, 1.45, 16.782], [8.609, 10.465, 17.686], [5.865, 1.397, 16.996], [1.722, 4.879, 20.751], [2.048, 6.626, 22.569], [4.491, 6.628, 22.505], [7.475, 8.088, 15.654], [7.296, 10.129, 22.556], [7.898, 5.263, 17.306], [3.203, 6.645, 18.342], [9.693, 4.884, 20.546], [4.444, 4.882, 20.548], [9.737, 6.627, 22.51], [7.066, 3.78, 15.092], [1.724, 8.372, 20.749], [7.917, 7.833, 13.778], [5.857, 10.129, 21.033], [6.478, 6.705, 16.924], [5.679, 10.087, 18.894], [6.973, 8.379, 20.739], [1.45, 3.107, 17.412], [1.498, 6.382, 16.807], [2.587, 9.339, 12.142], [10.408, 2.542, 14.339], [7.736, 5.602, 10.564], [3.972, 7.799, 14.884], [9.773, 7.222, 14.257], [8.452, 2.836, 18.0], [1.461, 10.135, 17.375], [9.528, 1.069, 12.532], [0.895, 8.85, 12.396], [5.266, 7.574, 11.39], [9.441, 4.684, 14.567], [5.334, 4.79, 16.937]]}, "run_times": ["melt and quench of 2 cells with the learned potential PET-MAD, 64 runs (158 atoms): 2,682 to 5,552 s each on 4 vCPUs (AMD EPYC, Intel Xeon).", "r²SCAN relaxation, 128 runs (158 atoms): 75 to 1,528 s each on 16 vCPUs (AMD EPYC, Intel Xeon).", "HSE06 single point, 4 runs (158 atoms): 374 to 922 s each on 16 vCPUs (AMD EPYC, Intel Xeon)."]}